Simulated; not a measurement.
{"series": "surface segregation, as the cover changes (dopant: Ge; crystal: Si; face: (001)-2×1)", "what_changes": "the cover", "about": "These values are gathered from the members' own records, and the series may have further members that aren't given here. A pair of members is compared in the methods that have both. The methods disagree on it if two put it in opposite orders, each by more than any stated margin, and it's otherwise too close to tell if one is within that margin. Signs are counted likewise. A percentage is null where the mean size is within the margin. Agreement between methods doesn't show that they're right.", "quantities": [{"quantity": "the segregation energy from a deep layer to the lowest site in the outermost layer of the atoms that it replaces, with any cover left in place, in eV", "methods_and_checks": ["Plane-wave PAW DFT on slabs in the DFT code, with no zero-point terms. The structures were relaxed with r²SCAN+rVV10, and any other method is a single point on those. This sort of step missed our check against measurements. Against 6 measured segregation enthalpies on Si(001) and Ge(001), r²SCAN+rVV10 was off by 0.29 eV on average (53% of their mean size), and too low in 4. On the same structures the error was 0.30 eV (53%) in HSE06-D3(BJ), 0.26 eV (47%) in rev-vdW-DF2, 0.28 eV (51%) in RPBE. Of 9 differences over 0.3 eV between those cases, r²SCAN+rVV10 had the right sign in 8, and was off by 0.39 eV (72%) on average. The references are all one laboratory's, from growth that may not have reached equilibrium, and no compound was checked. RPBE has no dispersion term, so can put a state that dispersion binds, as it does a large adsorbed molecule, far too high. The methods' agreement is therefore also counted without it. "], "members": [{"member": "Br", "r²SCAN+rVV10": 0.2, "HSE06-D3(BJ)": 0.19, "rev-vdW-DF2": 0.16, "RPBE": 0.15, "ωB97M-V": 0.25}, {"member": "Cl", "r²SCAN+rVV10": 0.32, "HSE06-D3(BJ)": 0.31, "rev-vdW-DF2": 0.28, "RPBE": 0.26, "ωB97M-V": 0.36}, {"member": "H", "r²SCAN+rVV10": 0.09, "HSE06-D3(BJ)": 0.09, "rev-vdW-DF2": 0.08, "RPBE": 0.07, "ωB97M-V": 0.11}, {"member": "none", "r²SCAN+rVV10": -0.34, "HSE06-D3(BJ)": -0.33, "rev-vdW-DF2": -0.41, "RPBE": -0.43}], "agreement": {"margin": 0.03, "all methods but RPBE": {"on_each_member's_sign": {"agree": 4, "disagree": 0}, "on_each_pair's_order": {"agree": 6, "disagree": 0}}, "all methods": {"on_each_member's_sign": {"agree": 4, "disagree": 0}, "on_each_pair's_order": {"agree": 6, "disagree": 0}}, "HSE06-D3(BJ) against r²SCAN+rVV10": {"on_each_member's_sign": {"agree": 4, "disagree": 0}, "on_each_pair's_order": {"agree": 6, "disagree": 0}, "mean_difference": -0.0025, "mean_absolute_difference_as_percent_of_the_mean_size": 3.2, "mean_absolute_difference_in_changes_between_members_as_percent_of_their_mean_size": 3.3}, "rev-vdW-DF2 against r²SCAN+rVV10": {"on_each_member's_sign": {"agree": 4, "disagree": 0}, "on_each_pair's_order": {"agree": 6, "disagree": 0}, "mean_difference": -0.04, "mean_absolute_difference_as_percent_of_the_mean_size": 16.8, "mean_absolute_difference_in_changes_between_members_as_percent_of_their_mean_size": 8.6}, "ωB97M-V against r²SCAN+rVV10": {"on_each_member's_sign": {"agree": 3, "disagree": 0}, "on_each_pair's_order": {"agree": 3, "disagree": 0}, "mean_difference": 0.0367, "mean_absolute_difference_as_percent_of_the_mean_size": 18.0, "mean_absolute_difference_in_changes_between_members_as_percent_of_their_mean_size": 13.0}, "RPBE against r²SCAN+rVV10": {"on_each_member's_sign": {"agree": 4, "disagree": 0}, "on_each_pair's_order": {"agree": 6, "disagree": 0}, "mean_difference": -0.055, "mean_absolute_difference_as_percent_of_the_mean_size": 23.2, "mean_absolute_difference_in_changes_between_members_as_percent_of_their_mean_size": 10.5}}}, {"quantity": "the segregation energy from a deep layer to the lowest site in the second outermost layer of the atoms that it replaces, with any cover left in place, in eV", "methods_and_checks": ["Plane-wave PAW DFT on slabs in the DFT code, with no zero-point terms. The structures were relaxed with r²SCAN+rVV10, and any other method is a single point on those. This sort of step missed our check against measurements. Against 6 measured segregation enthalpies on Si(001) and Ge(001), r²SCAN+rVV10 was off by 0.29 eV on average (53% of their mean size), and too low in 4. On the same structures the error was 0.30 eV (53%) in HSE06-D3(BJ), 0.26 eV (47%) in rev-vdW-DF2, 0.28 eV (51%) in RPBE. Of 9 differences over 0.3 eV between those cases, r²SCAN+rVV10 had the right sign in 8, and was off by 0.39 eV (72%) on average. The references are all one laboratory's, from growth that may not have reached equilibrium, and no compound was checked. RPBE has no dispersion term, so can put a state that dispersion binds, as it does a large adsorbed molecule, far too high. The methods' agreement is therefore also counted without it. "], "members": [{"member": "Br", "r²SCAN+rVV10": -0.03, "HSE06-D3(BJ)": -0.03, "rev-vdW-DF2": -0.03, "RPBE": -0.02, "ωB97M-V": -0.03}, {"member": "Cl", "r²SCAN+rVV10": -0.03, "HSE06-D3(BJ)": -0.03, "rev-vdW-DF2": -0.04, "RPBE": -0.03, "ωB97M-V": -0.03}, {"member": "H", "r²SCAN+rVV10": -0.02, "HSE06-D3(BJ)": -0.02, "rev-vdW-DF2": -0.03, "RPBE": -0.02, "ωB97M-V": -0.02}, {"member": "none", "r²SCAN+rVV10": -0.01, "HSE06-D3(BJ)": -0.02, "rev-vdW-DF2": -0.05, "RPBE": -0.04}], "agreement": {"margin": 0.03, "all methods but RPBE": {"on_each_member's_sign": {"agree": 0, "disagree": 0, "too_close_to_tell": 4}, "on_each_pair's_order": {"agree": 0, "disagree": 0, "too_close_to_tell": 6}}, "all methods": {"on_each_member's_sign": {"agree": 0, "disagree": 0, "too_close_to_tell": 4}, "on_each_pair's_order": {"agree": 0, "disagree": 0, "too_close_to_tell": 6}}, "HSE06-D3(BJ) against r²SCAN+rVV10": {"on_each_member's_sign": {"agree": 0, "disagree": 0, "too_close_to_tell": 4}, "on_each_pair's_order": {"agree": 0, "disagree": 0, "too_close_to_tell": 6}, "mean_difference": -0.0025, "mean_absolute_difference_as_percent_of_the_mean_size": null, "mean_absolute_difference_in_changes_between_members_as_percent_of_their_mean_size": null}, "rev-vdW-DF2 against r²SCAN+rVV10": {"on_each_member's_sign": {"agree": 0, "disagree": 0, "too_close_to_tell": 4}, "on_each_pair's_order": {"agree": 0, "disagree": 0, "too_close_to_tell": 6}, "mean_difference": -0.015, "mean_absolute_difference_as_percent_of_the_mean_size": null, "mean_absolute_difference_in_changes_between_members_as_percent_of_their_mean_size": null}, "ωB97M-V against r²SCAN+rVV10": {"on_each_member's_sign": {"agree": 0, "disagree": 0, "too_close_to_tell": 3}, "on_each_pair's_order": {"agree": 0, "disagree": 0, "too_close_to_tell": 3}, "mean_difference": 0.0, "mean_absolute_difference_as_percent_of_the_mean_size": null, "mean_absolute_difference_in_changes_between_members_as_percent_of_their_mean_size": null}, "RPBE against r²SCAN+rVV10": {"on_each_member's_sign": {"agree": 0, "disagree": 0, "too_close_to_tell": 4}, "on_each_pair's_order": {"agree": 0, "disagree": 0, "too_close_to_tell": 6}, "mean_difference": -0.005, "mean_absolute_difference_as_percent_of_the_mean_size": null, "mean_absolute_difference_in_changes_between_members_as_percent_of_their_mean_size": null}}}]}